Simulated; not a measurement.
{"fragment": "RuO(chd)", "formula": "RuC6H8O", "abbreviations": {"chd": "1,3-cyclohexadiene, C6H8"}, "face": "Ru(0001)", "about": "Part of a network of reactions for the thermal atomic layer deposition of Ru on itself. The slab was cut from the crystal at rev-vdW-DF2's lattice (a = 2.711, c = 4.276 Å), and is 6.4 Å thick, with its lowest 50% of atoms held. In rev-vdW-DF2's tests of this slab with Cl, CO and an adatom, a finer k-mesh than the energies' moved an energy of adsorption by up to 0.01 eV (0.5%), a wider cell (where the site was the same) by 0.01 eV (0.6%), and more held layers by 0.07 eV (3.3%), where the percentages are of those energies' mean size.", "method": "Plane-wave PAW DFT. rev-vdW-DF2 made the structures and vibrations, from starts that learned potentials proposed, and r²SCAN+rVV10, optB88-vdW and RPBE are single points on those structures. optB88-vdW is close kin to rev-vdW-DF2, so their agreement shows little, and RPBE has no dispersion, so it binds large fragments too weakly. A star marks what is adsorbed. Each fragment is alone in its cell on a clean face, where a film that grows is crowded and rough. Energies are electronic, with no zero-point energy unless they say so. The slab is Ru64, with its lowest 32 atoms held, in a cell of 1.02 nm² by 25 Å, with a dipole correction. Its k-mesh is 2×2 shifted for structures and 3×3 shifted for energies, which are extrapolated from a Gaussian smearing of 0.2 eV. Each energy had a search for lower electronic states. rev-vdW-DF2's also tested for a magnet, and the other methods have spin only where it found one. Free molecules and solids were relaxed in rev-vdW-DF2 too, in cells and meshes of their own, and each method has one cutoff for them and the slab. Atoms count as bonded within 1.22 times the sum of their covalent radii plus 0.1 Å, and hollows of different stacking aren't told apart. Wavenumbers are with the slab held still, so by the reduced mass the stretch of a bond to one of its atoms is too low, by up to about half where that atom is much the lighter.", "search": "The learned potential PET-MAD relaxed 64 starts, which were made by docking it at random sites. It then tried 32 changes to the lowest. Another learned potential relaxed 96 more starts. DFT relaxed 6 of the proposed structures. Its state came from none of those searches' starts, but from a second search or a saddle's descent.", "known_errors": ["Against 9 binding energies of H, O and small molecules on Ru, Rh and Ir, derived from measurements, the mean absolute error was 0.33 eV (29% of the mean size) in rev-vdW-DF2, 0.49 (43%) in r²SCAN+rVV10, 0.33 (29%) in optB88-vdW and 0.29 (25%) in RPBE. In rev-vdW-DF2, all of them were too strong. RPBE's error is mostly that of NH₃ and two alkanes, which it binds too weakly or not at all. In rev-vdW-DF2, 7 differences between them of over 0.2 eV (0.61 on average) were 25% off, and 100% had the right sign. So rev-vdW-DF2 missed our pass mark (0.2 eV and 25%, with differences under 50% off and 85% right in sign). Trends between faces are barely tested. No measured case had a halogen, a precursor or a large ligand, or was on Mo or a compound.", "In all 26 whole reactions that were checked against tabulated enthalpies (of metal halides, carbonyls and RuO₄), all four methods put the way from the gaseous precursor to the film too far uphill, by a mean 1.6 to 1.9 eV a molecule (47% to 57% of the mean size). Their spread doesn't show this error, and how it's shared among the steps is unknown.", "A random 75 early fragments were searched again, about three times as hard and from another seed. In rev-vdW-DF2 that found a state over 0.1 eV lower (3% of a mean formation energy) in 6 of them, by at most 0.8 eV. The larger ones among them had had about 50 to 65 starts on PET-MAD, where later ones have 112."], "first_starts_that_became_something_else_on_PET-MAD": {"Ru(chd)* + O*": 10, "Ru(cyclo[CH2CH2CHCHCHOCH])*": 1}, "formation_energy_eV": {"reaction": "Ru(solid) + 6 CH4(g) + H2O(g) → RuO(chd)* + 9 H2(g)", "rev-vdW-DF2": 5.14, "r²SCAN+rVV10": 5.6, "optB88-vdW": 5.1, "RPBE": 7.71, "range": "2.61 eV, 44% of their mean size (0.50 eV without RPBE)", "signs": "agree"}, "in_rev-vdW-DF2": {"bonded": "Ru to 4 Ru; C to 1 Ru (×2); C to 3 Ru; H to 1 Ru; O to 1 Ru", "bonds_to_the_slab_Å": {"Ru1–Ru(s)": [2.35, 2.39, 2.82, 3.11], "C2–Ru(s)": [2.24], "C4–Ru(s)": [2.42, 2.5, 2.51], "H5–Ru(s)": [2.0], "C6–Ru(s)": [2.19], "O16–Ru(s)": [1.99]}, "own_bonds_Å": {"C2–C4": 1.45, "C4–C6": 1.45, "C6–C8": 1.53, "C8–C11": 1.53, "Ru1–C14": 2.08, "C2–C14": 1.48, "C11–C14": 1.53, "Ru1–O16": 1.83}, "bader_charge_e": -0.68, "bader_charges_e": {"Ru1": 0.55, "C2": -0.12, "C4": -0.17, "C6": -0.13, "C8": 0.04, "C11": 0.04, "C14": -0.17, "O16": -0.82}, "work_function_eV": {"clean": 5.3, "with_it": 4.4}, "d_band_centre_of_the_bonded_atoms_when_clean_eV": -1.46, "largest_move_of_a_slab_atom_Å": 0.19, "wavenumbers_cm-1": "84 92 120 134 145 170 189 211 241 289 369 377 426 510 521 556 641 692 739 785 829 867 879 895 943 994 1022 1058 1085 1122 1161 1166 1245 1261 1295 1311 1332 1346 1407 1424 2518 2856 2876 2901 2951 2958 2967 3001", "poses_and_their_eV_above_it_on_the_structures_mesh": [["Ru to 4 Ru; C to 1 Ru (×2); C to 3 Ru; H to 1 Ru; O to 1 Ru", 0.0], ["Ru to 3 Ru; O to 2 Ru", 0.34], ["Ru to 3 Ru; O to 3 Ru", 0.35], ["Ru to 3 Ru; C to 1 Ru; H to 1 Ru; O to 1 Ru", 0.46], ["Ru to 3 Ru; O to 2 Ru", 0.5], ["Ru to 3 Ru; O to 3 Ru", 0.5]], "structure_Å": "Ru1 0.00 0.00 1.84; C2 -2.36 1.54 2.32; H3 -3.34 1.08 2.48; C4 -2.35 2.94 1.95; H5 -3.38 3.44 1.99; C6 -1.22 3.81 2.21; H7 -1.53 4.85 2.41; C8 -0.09 3.31 3.10; H9 0.79 3.01 2.50; H10 0.25 4.13 3.75; C11 -0.52 2.11 3.96; H12 0.35 1.68 4.48; H13 -1.22 2.46 4.75; C14 -1.25 1.03 3.15; H15 -1.59 0.19 3.79; O16 1.57 -0.92 2.04; Ru(s) -1.04 -1.19 0.05; Ru(s) -2.24 1.26 0.09; Ru(s) 1.90 -1.13 0.09; Ru(s) 0.49 1.42 0.03; Ru(s) -3.63 3.62 0.01; Ru(s) -0.89 3.66 0.06"}, "notes_on_the_results": {"doubts": ["It has a ring that lies on the slab, and holds its Ru by only one carbon, so it's well on the way to splitting."]}, "run_times": ["a search for a fragment's poses with the learned potential PET-MAD (80 atoms): 250 s on 16 vCPUs (AMD EPYC).", "relaxations with a learned potential, and not DFT (80 atoms): 27 s on one shared H100.", "rev-vdW-DF2 relaxation of a slab, 7 runs (64 to 80 atoms): 29 to 279 s each on 16 vCPUs (AMD EPYC, Intel Xeon).", "rev-vdW-DF2 single point on a slab, with a search for lower electronic states, 3 runs (64 to 80 atoms): 18 to 319 s each on 16 vCPUs (AMD EPYC).", "r²SCAN+rVV10 single point on a slab, with a search for lower electronic states, 2 runs (64 to 80 atoms): 115 to 157 s each on 16 vCPUs (AMD EPYC).", "optB88-vdW single point on a slab, with a search for lower electronic states, 2 runs (64 to 80 atoms): 35 to 49 s each on 16 vCPUs (AMD EPYC).", "RPBE single point on a slab, with a search for lower electronic states, 2 runs (64 to 80 atoms): 31 to 116 s each on 16 vCPUs (AMD EPYC, Intel Xeon).", "rev-vdW-DF2 force constants of an adsorbate by finite differences in the DFT code, 3 runs (80 atoms): 506 to 805 s each on 16 vCPUs (AMD EPYC, Intel Xeon)."]}